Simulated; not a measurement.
{"formula": "CoF3", "space_group": "I4/mcm", "property": "effective masses", "method": {"name": "r²SCAN+U without spin–orbit coupling or phonons, as the bare bands' conductivity masses, averaged over each edge's carriers at 300 K", "program": "The DFT code and BoltzTraP2 26.3.1"}, "notes": ["A carrier's mass is the harmonic mean over directions.", "The distance to the next band is the least at one k-point, among the states within 0.1 eV of the edge.", "The moments are held in their order, which a real crystal may have lost at 300 K. Another order, even of nearly the same energy, can halve or double a heavy mass.", "Values are capped at 50 mₑ. A heavier mass is only rough, and the interpolation's noise can make it far too light.", "These masses can depend strongly on the U, and with the same U two codes differed by a quarter in one of our tests. Real carriers in such a crystal may hop as small polarons, which are left out.", "The remaining notes are on the crystal's structure and ground state.", "In our tests on five chlorides and bromides, the gap in r²SCAN with a U was up to 1.5 eV too narrow. We have tested no fluoride, whose gap may be several eV too narrow.", "r²SCAN+U can choose the wrong magnetic order, or give one to a crystal that really has none."], "caution": "Some of these results are doubtful; see the notes after them.", "structure": {"cell": {"a": 5.371, "c": 15.316}, "sites": [["Co", "8g", 0, 0.5, 0.125], ["F", "4b", 0, 0.5, 0.25], ["F", "4d", 0, 0.5, 0], ["F", "16l", 0.2424, 0.7424, 0.125]], "relaxed_in": "r²SCAN+U (U = 2.3 eV on Co)", "starting_structure": "a calculated one from the Materials Project"}, "values": {"electron_mass_mₑ": 30, "electron_masses_by_direction_mₑ": {"in the ab plane": 20, "along c": "over 50"}, "electron_density_of_states_mass_mₑ": 34, "effective_density_of_conduction_states_at_300_K_per_cm3": 5e+21, "distance_to_the_next_conduction_band_of_its_spin_eV": 0.0, "hole_mass_mₑ": 15, "hole_masses_by_direction_mₑ": {"in the ab plane": 11, "along c": "over 50"}, "hole_density_of_states_mass_mₑ": 24, "effective_density_of_valence_states_at_300_K_per_cm3": 3e+21, "distance_to_the_next_valence_band_of_its_spin_eV": 0.0}, "ground_state": {"method": "r²SCAN+U", "program": "dft", "energy_above_hull_meV_per_atom": 18, "magnetic_order": "antiferromagnetic"}, "notes_on_the_results": {"notes": ["Electrons: 20.2 mₑ in the ab plane and 32000 along c, with a harmonic mean of 30.3. Their density-of-states mass, with all bands and valleys, is 34.3 mₑ. Four bands of one spin meet at the edge.", "Holes: 11.0 mₑ in the ab plane and 73 along c, with a harmonic mean of 15.4. Their density-of-states mass, with all bands and valleys, is 24.2 mₑ. Two bands of one spin meet at the edge.", "The magnetic cell is twice as large as the crystal's primitive cell. That folds the bands, so the next band can be the same one, brought from another wavevector.", "The remaining notes are on the crystal's structure and ground state.", "The crystal lies 18 meV per atom above another structure of this formula, in space group C2/c."], "on_the_method": {"known_error": "We have no test on magnets or on bands as narrow as its electrons' and holes', whose masses depend strongly on the functional and the U, and whose real carriers often hop as small polarons."}}, "run_times": {"this_property": ["r²SCAN+U single point with band energies, 8 runs (32 atoms, 100 k-points, spin-polarised): from 18 s (bands at 2 k-points) to 80 s (bands at 160 k-points) on 16 vCPUs (AMD EPYC), summing to 7.2 min.", "BoltzTraP2, band interpolation and Boltzmann transport (32 atoms, 36 bands, 165 irreducible k-points): 6 s on 4 vCPUs (AMD EPYC).", "Together these used 1.9 vCPU-hours."]}}